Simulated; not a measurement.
{"material": "ScNi₂ on BP(001)", "family": "metallic compounds on III–V and II–VI semiconductors", "design": {"semiconductor": "BP", "face": "(001)", "contact": "ScNi2"}, "name": "ScNi₂ on BP(001)", "semiconductor": "BP", "semiconductor_face": "(001)", "contact": "ScNi2", "contact_structure": "relaxed from COD 1522484", "contact_space_group": "Fd-3m", "spin": "none, so any magnetic order is left out", "terminating_element": null, "segregated_element": null, "method": "Periodic cells of alternating semiconductor and contact, each with two interfaces and its own orientation of the contact, which takes the strain. The learned potential PET-MAD chose each cell's endings and arrangement. Our DFT code then relaxed all but the semiconductor's middle in r²SCAN (PAW, 480 eV). A barrier joins r²SCAN's Fermi level to the bulk's HSE06 band edges through the electrostatic potential in that middle, with spin–orbit coupling in the valence edge. It and the interface energy are means of the cell's two interfaces. The interface energy is against the bulk semiconductor and the strained contact, whose strain energy is the learned potential's, at the chemical potentials given, which are in the middle of any range that is left free, and against the pure element for any added atoms. That with no reservoir has each cell at the potentials that favour it least, of those that the two crystals allow. A relaxation has settled once its forces are under 0.12 eV/Å and the next step promises under 0.03 eV, or once they are under 0.35 eV/Å and two steps have gained under 0.03 eV.", "check_against_measurements": {"summary": "This method failed its comparison with measurements on such contacts. Against 47 published barriers of cleanly laid contacts on III–V crystals, nearly all pure metals and two on an antimony-covered face, it was 0.30 eV off (root mean square), and 0.19 eV too low on average. The difference between two contacts on one crystal was 0.22 eV off, which is worse than the 0.17 eV of predicting none, though the difference between two semiconductors under one metal did beat that. These compounds, the ordered alloys and interface energies are unchecked. So these values are this method's, and aren't known to be a real contact's.", "properties": {}}, "notes": ["every interface is clean and at 0 K; the search lets the outer 3 to 4 Å of each crystal mix, which for a reactive metal can take up most or all of the contact, as that may be only 11 Å thick", "the search is short and can miss the lowest arrangement, and the barriers have no image lowering or band bending", "the k-mesh is shifted to leave out the zone's centre, so states at a band's very edge aren't sampled; a negative barrier means that the Fermi level lies in the band, and its size is rough", "VASP supplied the band edges' small steps from the k-mesh to the true extrema, and the spin–orbit shift"], "caution": "Some of these results are doubtful; see the notes after them.", "electron_barrier_eV": 1.05, "hole_barrier_eV": 0.9, "hse06_band_gap_eV": 1.95, "interface_energy_J_per_m2": 0.33, "interface_energy_with_no_reservoir_J_per_m2": 1.08, "values_are": "means over the cells", "cells_without_a_result": 0, "barrier_standard_error_eV": 0.23, "barrier_standard_error_is": "from these cells' scatter", "chemical_potentials_against_the_elements_eV": {"B": -0.48, "P": -0.48, "Sc": -0.75, "Ni": -0.38}, "cells": [{"contact_face": "(110)", "contact_strains_percent": [-0.7, -6.4], "area_angstrom2": 61.6, "formula": "B54Ni42P62Sc24", "electron_barrier_eV": 0.82, "hole_barrier_eV": 1.13, "interface_energy_J_per_m2": 0.19, "rough_electron_barriers_at_the_semiconductors_upper_and_lower_faces_from_the_field_in_its_middle_eV": [1.0, 0.64], "k_mesh": [4, 4, 1], "largest_force_eV_per_angstrom": 0.058, "relaxation_settled": true, "thickest_mixed_layer_angstrom": 2.0, "contact_atoms": 66, "contact_atoms_over_3.6_angstrom_from_the_semiconductors": 40, "structure_from_the_learned_potential": {"lattice_angstrom": [[6.409, 0.0, 0.0], [0.0, 9.614, 0.0], [-3.087, 0.316, 37.052]], "species": ["Ni", "Sc", "Ni", "Ni", "Ni", "Sc", "Sc", "Sc", "Ni", "Ni", "Ni", "Ni", "P", "Ni", "Sc", "Ni", "Ni", "Sc", "Sc", "Sc", "Sc", "P", "P", "P", "P", "P", "P", "B", "B", "B", "B", "B", "B", "P", "P", "P", "P", "P", "P", "B", "B", "B", "B", "B", "B", "P", "P", "P", "P", "P", "P", "B", "B", "B", "B", "B", "B", "P", "P", "P", "P", "P", "P", "B", "B", "B", "B", "B", "B", "P", "P", "P", "P", "P", "P", "B", "B", "B", "B", "B", "B", "P", "P", "P", "P", "P", "P", "B", "B", "B", "B", "B", "B", "P", "P", "P", "P", "P", "P", "B", "B", "B", "B", "B", "B", "P", "P", "P", "P", "P", "P", "B", "B", "B", "B", "B", "B", "P", "P", "P", "P", "P", "P", "B", "B", "B", "B", "B", "B", "P", "P", "P", "P", "P", "P", "Sc", "Sc", "Sc", "Ni", "Ni", "Ni", "P", "Ni", "Ni", "Ni", "Ni", "Sc", "Sc", "Ni", "Ni", "Sc", "Ni", "Sc", "Ni", "Ni", "Ni", "Ni", "Ni", "Sc", "Sc", "Sc", "Sc", "Ni", "Ni", "Ni", "Ni", "Ni", "Ni", "Ni", "Ni", "Sc", "Sc", "Sc", "Sc", "Ni", "Ni", "Ni", "Ni", "Ni", "Ni", "Ni", "Ni"], "cartesian_positions_angstrom": [[1.483, 8.392, -15.2], [5.468, -0.007, -15.272], [1.479, 6.005, -15.039], [1.477, 3.582, -15.036], [1.476, 1.192, -15.189], [5.588, 4.79, -14.951], [3.845, 7.199, -14.846], [3.833, 2.392, -14.855], [3.268, 4.799, -13.922], [6.298, 2.218, -13.802], [3.058, -0.011, -13.866], [6.312, 7.377, -13.789], [0.9, 9.576, -13.33], [5.145, 9.607, -12.673], [1.197, 4.807, -12.597], [4.764, 5.998, -12.442], [4.77, 3.608, -12.446], [3.134, 7.86, -11.785], [3.153, 1.764, -11.775], [6.404, 1.83, -11.255], [6.4, 7.78, -11.239], [4.757, 0.002, -10.345], [4.77, 5.971, -10.225], [1.66, 0.002, -10.247], [4.774, 3.644, -10.229], [1.637, 3.504, -10.202], [1.638, 6.106, -10.201], [6.408, 0.0, -9.141], [0.005, 3.273, -9.081], [6.413, 6.339, -9.08], [3.209, 6.332, -9.055], [3.212, 3.282, -9.058], [3.207, -0.0, -9.068], [6.402, 7.994, -7.984], [3.215, 7.984, -7.972], [6.4, 1.618, -7.985], [3.217, 1.63, -7.974], [0.006, 4.806, -7.862], [3.198, 4.807, -7.836], [1.606, 8.002, -6.84], [4.805, 8.0, -6.827], [1.606, 1.614, -6.842], [4.805, 1.614, -6.827], [4.81, 4.807, -6.752], [1.599, 4.807, -6.743], [1.598, 3.19, -5.655], [1.599, 6.424, -5.656], [1.602, 0.001, -5.7], [4.812, 3.193, -5.653], [4.811, 6.42, -5.653], [4.808, 0.0, -5.693], [3.205, 0.001, -4.549], [3.205, 3.197, -4.527], [3.204, 6.417, -4.527], [6.41, 0.0, -4.55], [6.41, 3.197, -4.524], [6.41, 6.418, -4.524], [3.205, 1.602, -3.399], [3.205, 4.807, -3.399], [3.205, 8.012, -3.399], [6.409, 1.602, -3.399], [6.409, 4.807, -3.399], [6.409, 8.012, -3.399], [4.807, 8.012, -2.266], [4.807, 1.602, -2.266], [4.807, 4.807, -2.266], [1.602, 8.012, -2.266], [1.602, 1.602, -2.266], [1.602, 4.807, -2.266], [4.807, 9.614, -1.133], [4.807, 3.205, -1.133], [4.807, 6.409, -1.133], [1.602, 9.614, -1.133], [1.602, 3.205, -1.133], [1.602, 6.409, -1.133], [0.0, 6.409, 0.0], [0.0, 0.0, 0.0], [0.0, 3.205, 0.0], [3.205, 6.409, 0.0], [3.205, 0.0, 0.0], [3.205, 3.205, 0.0], [0.0, 8.012, 1.133], [0.0, 1.602, 1.133], [0.0, 4.807, 1.133], [3.205, 8.012, 1.133], [3.205, 1.602, 1.133], [3.205, 4.807, 1.133], [1.602, 4.807, 2.266], [1.602, 8.012, 2.266], [1.602, 1.602, 2.266], [4.807, 4.807, 2.266], [4.807, 8.012, 2.266], [4.807, 1.602, 2.266], [1.602, 6.409, 3.399], [1.602, 0.0, 3.399], [1.602, 3.205, 3.399], [4.807, 6.409, 3.399], [4.807, 0.0, 3.399], [4.807, 3.205, 3.399], [3.206, 3.209, 4.532], [3.205, 6.408, 4.534], [3.204, -0.005, 4.532], [-0.0, 3.209, 4.535], [-0.0, 6.41, 4.536], [-0.001, -0.004, 4.535], [3.204, 4.812, 5.676], [3.203, 8.004, 5.673], [3.206, 1.603, 5.652], [-0.001, 4.813, 5.677], [-0.002, 8.007, 5.681], [-0.005, 1.601, 5.66], [1.605, 1.601, 6.773], [4.799, 1.603, 6.793], [4.8, 8.007, 6.818], [4.806, 4.812, 6.817], [1.602, 4.812, 6.816], [1.606, 8.004, 6.817], [1.625, 0.014, 7.912], [1.59, 3.188, 7.911], [4.808, 0.009, 7.93], [4.792, 3.198, 7.929], [4.798, 6.409, 7.966], [1.602, 6.406, 7.983], [0.033, 0.019, 9.018], [3.169, 3.2, 9.049], [0.003, 3.174, 9.047], [3.201, 0.027, 9.081], [6.394, 6.412, 9.12], [3.21, 6.406, 9.14], [6.378, 8.09, 10.196], [6.272, 4.748, 10.208], [6.335, 1.567, 10.211], [3.2, 4.746, 10.248], [3.293, 1.646, 10.247], [3.322, 8.048, 10.256], [1.475, 6.43, 11.605], [1.43, 3.225, 11.655], [1.757, 0.012, 11.649], [4.738, 4.268, 11.706], [4.912, 8.407, 11.723], [4.839, 1.537, 11.742], [4.85, 6.333, 12.369], [3.373, 2.695, 13.232], [3.255, 7.484, 13.279], [6.22, 0.302, 13.271], [6.366, 5.146, 13.34], [5.711, 2.711, 14.202], [3.902, 0.301, 14.201], [1.602, 1.503, 14.289], [1.604, 8.728, 14.378], [3.862, 5.058, 14.41], [1.606, 3.886, 14.406], [5.738, 7.57, 14.458], [1.613, 6.314, 14.508], [3.2, 7.542, 15.723], [3.2, 2.672, 15.674], [0.035, 5.09, 15.752], [0.025, 0.337, 15.691], [2.432, 5.104, 16.995], [2.441, 0.312, 16.852], [0.766, 2.711, 16.876], [0.798, 7.514, 16.988], [4.817, 6.312, 16.936], [4.813, 1.509, 16.923], [4.834, 8.72, 16.937], [4.794, 3.904, 16.92], [0.031, 0.318, 18.164], [-0.026, 5.098, 18.215], [3.234, 7.502, 18.205], [3.206, 2.719, 18.178], [5.663, 7.506, 19.515], [5.671, 2.716, 19.487], [3.995, 5.106, 19.517], [4.028, 0.31, 19.377], [1.623, 8.711, 19.409], [1.601, 3.915, 19.458], [1.624, 1.515, 19.41], [1.596, 6.303, 19.458], [3.194, 2.735, 20.677], [3.18, 7.485, 20.693], [0.014, 0.308, 20.645], [-0.009, 5.108, 20.712]]}, "structure_relaxed_in_r2scan": {"lattice_angstrom": [[6.409, 0.0, 0.0], [0.0, 9.614, 0.0], [-3.093, 0.326, 37.044]], "species": ["Ni", "Sc", "Ni", "Ni", "Ni", "Sc", "Sc", "Sc", "Ni", "Ni", "Ni", "Ni", "P", "Ni", "Sc", "Ni", "Ni", "Sc", "Sc", "Sc", "Sc", "P", "P", "P", "P", "P", "P", "B", "B", "B", "B", "B", "B", "P", "P", "P", "P", "P", "P", "B", "B", "B", "B", "B", "B", "P", "P", "P", "P", "P", "P", "B", "B", "B", "B", "B", "B", "P", "P", "P", "P", "P", "P", "B", "B", "B", "B", "B", "B", "P", "P", "P", "P", "P", "P", "B", "B", "B", "B", "B", "B", "P", "P", "P", "P", "P", "P", "B", "B", "B", "B", "B", "B", "P", "P", "P", "P", "P", "P", "B", "B", "B", "B", "B", "B", "P", "P", "P", "P", "P", "P", "B", "B", "B", "B", "B", "B", "P", "P", "P", "P", "P", "P", "B", "B", "B", "B", "B", "B", "P", "P", "P", "P", "P", "P", "Sc", "Sc", "Sc", "Ni", "Ni", "Ni", "P", "Ni", "Ni", "Ni", "Ni", "Sc", "Sc", "Ni", "Ni", "Sc", "Ni", "Sc", "Ni", "Ni", "Ni", "Ni", "Ni", "Sc", "Sc", "Sc", "Sc", "Ni", "Ni", "Ni", "Ni", "Ni", "Ni", "Ni", "Ni", "Sc", "Sc", "Sc", "Sc", "Ni", "Ni", "Ni", "Ni", "Ni", "Ni", "Ni", "Ni"], "cartesian_positions_angstrom": [[1.498, 8.394, -15.187], [5.492, -0.004, -15.251], [1.496, 6.013, -15.01], [1.49, 3.586, -15.008], [1.494, 1.209, -15.182], [5.593, 4.798, -14.845], [3.857, 7.201, -14.87], [3.848, 2.404, -14.898], [3.27, 4.798, -13.877], [6.333, 2.256, -13.775], [3.105, -0.003, -13.922], [6.347, 7.351, -13.768], [0.902, 9.595, -13.297], [5.095, 9.608, -12.65], [1.217, 4.81, -12.494], [4.749, 6.024, -12.414], [4.747, 3.588, -12.412], [3.024, 7.87, -11.867], [3.028, 1.748, -11.88], [6.377, 1.783, -11.288], [6.376, 7.83, -11.275], [4.721, 0.003, -10.327], [4.767, 5.97, -10.227], [1.673, 0.002, -10.25], [4.768, 3.642, -10.227], [1.646, 3.39, -10.239], [1.644, 6.221, -10.236], [6.399, 0.0, -9.139], [0.003, 3.256, -9.1], [6.411, 6.356, -9.099], [3.208, 6.347, -9.065], [3.209, 3.265, -9.066], [3.211, 0.0, -9.054], [6.4, 7.997, -7.985], [3.219, 7.986, -7.961], [6.401, 1.616, -7.985], [3.219, 1.628, -7.961], [0.013, 4.806, -7.911], [3.189, 4.806, -7.87], [1.603, 8.0, -6.835], [4.811, 8.002, -6.82], [1.603, 1.613, -6.834], [4.811, 1.612, -6.821], [4.813, 4.806, -6.781], [1.594, 4.807, -6.764], [1.596, 3.195, -5.662], [1.596, 6.419, -5.661], [1.601, -0.001, -5.699], [4.815, 3.199, -5.663], [4.815, 6.414, -5.663], [4.81, 0.0, -5.688], [3.204, -0.0, -4.548], [3.205, 3.2, -4.533], [3.206, 6.414, -4.533], [6.412, -0.0, -4.546], [6.41, 3.2, -4.525], [6.41, 6.414, -4.526], [3.205, 1.602, -3.399], [3.205, 4.807, -3.399], [3.205, 8.012, -3.399], [6.409, 1.602, -3.399], [6.409, 4.807, -3.399], [6.409, 8.012, -3.399], [4.807, 8.012, -2.266], [4.807, 1.602, -2.266], [4.807, 4.807, -2.266], [1.602, 8.012, -2.266], [1.602, 1.602, -2.266], [1.602, 4.807, -2.266], [4.807, 9.614, -1.133], [4.807, 3.205, -1.133], [4.807, 6.409, -1.133], [1.602, 9.614, -1.133], [1.602, 3.205, -1.133], [1.602, 6.409, -1.133], [0.0, 6.409, 0.0], [0.0, 0.0, 0.0], [0.0, 3.205, 0.0], [3.205, 6.409, 0.0], [3.205, 0.0, 0.0], [3.205, 3.205, 0.0], [0.0, 8.012, 1.133], [0.0, 1.602, 1.133], [0.0, 4.807, 1.133], [3.205, 8.012, 1.133], [3.205, 1.602, 1.133], [3.205, 4.807, 1.133], [1.602, 4.807, 2.266], [1.602, 8.012, 2.266], [1.602, 1.602, 2.266], [4.807, 4.807, 2.266], [4.807, 8.012, 2.266], [4.807, 1.602, 2.266], [1.602, 6.409, 3.399], [1.602, 0.0, 3.399], [1.602, 3.205, 3.399], [4.807, 6.409, 3.399], [4.807, 0.0, 3.399], [4.807, 3.205, 3.399], [3.205, 3.207, 4.534], [3.204, 6.406, 4.536], [3.204, -0.007, 4.535], [0.001, 3.207, 4.536], [0.0, 6.408, 4.537], [-0.001, -0.007, 4.535], [3.205, 4.809, 5.679], [3.203, 7.999, 5.676], [3.207, 1.601, 5.655], [0.002, 4.812, 5.678], [0.0, 8.003, 5.681], [-0.002, 1.597, 5.657], [1.604, 1.596, 6.771], [4.805, 1.598, 6.792], [4.802, 8.002, 6.818], [4.81, 4.808, 6.817], [1.603, 4.81, 6.822], [1.605, 7.998, 6.823], [1.619, 0.01, 7.913], [1.591, 3.181, 7.911], [4.807, 0.002, 7.93], [4.803, 3.193, 7.93], [4.805, 6.404, 7.97], [1.603, 6.402, 7.996], [0.029, 0.007, 9.032], [3.176, 3.184, 9.044], [0.004, 3.169, 9.06], [3.202, 0.018, 9.074], [6.387, 6.404, 9.145], [3.225, 6.4, 9.152], [6.398, 8.078, 10.218], [6.286, 4.741, 10.241], [6.338, 1.557, 10.219], [3.207, 4.73, 10.233], [3.293, 1.633, 10.234], [3.327, 8.052, 10.254], [1.563, 6.409, 11.576], [1.456, 3.208, 11.641], [1.752, -0.009, 11.646], [4.715, 4.289, 11.729], [4.909, 8.431, 11.742], [4.825, 1.553, 11.739], [4.826, 6.356, 12.377], [3.379, 2.733, 13.242], [3.266, 7.499, 13.324], [6.23, 0.333, 13.256], [6.356, 5.181, 13.34], [5.733, 2.737, 14.171], [3.89, 0.333, 14.17], [1.606, 1.531, 14.29], [1.603, 8.744, 14.378], [3.873, 5.077, 14.443], [1.608, 3.925, 14.393], [5.738, 7.6, 14.468], [1.608, 6.336, 14.516], [3.175, 7.561, 15.757], [3.183, 2.695, 15.69], [0.044, 5.111, 15.762], [0.028, 0.353, 15.687], [2.436, 5.117, 17.03], [2.445, 0.325, 16.843], [0.757, 2.728, 16.865], [0.792, 7.521, 17.017], [4.812, 6.324, 16.946], [4.808, 1.523, 16.902], [4.835, 8.734, 16.929], [4.793, 3.922, 16.919], [0.034, 0.331, 18.154], [-0.033, 5.112, 18.217], [3.246, 7.513, 18.218], [3.218, 2.739, 18.188], [5.656, 7.51, 19.544], [5.666, 2.728, 19.489], [3.98, 5.116, 19.574], [4.028, 0.32, 19.372], [1.622, 8.723, 19.414], [1.592, 3.925, 19.471], [1.628, 1.528, 19.404], [1.595, 6.313, 19.481], [3.18, 2.748, 20.688], [3.17, 7.5, 20.706], [0.012, 0.324, 20.617], [-0.01, 5.12, 20.721]]}}, {"contact_face": "(100)", "contact_strains_percent": [4.6, 4.6], "area_angstrom2": 51.3, "formula": "B49Ni27P56Sc15", "electron_barrier_eV": 1.27, "hole_barrier_eV": 0.67, "interface_energy_J_per_m2": 0.47, "rough_electron_barriers_at_the_semiconductors_upper_and_lower_faces_from_the_field_in_its_middle_eV": [1.43, 1.12], "k_mesh": [4, 4, 1], "largest_force_eV_per_angstrom": 0.07, "relaxation_settled": true, "thickest_mixed_layer_angstrom": 2.0, "contact_atoms": 42, "contact_atoms_over_3.6_angstrom_from_the_semiconductors": 23, "structure_from_the_learned_potential": {"lattice_angstrom": [[3.205, 6.409, 0.0], [-6.409, 3.205, 0.0], [1.176, 0.981, 36.186]], "species": ["Sc", "Sc", "Ni", "Ni", "Ni", "Ni", "Sc", "P", "Ni", "Ni", "Sc", "Ni", "Sc", "P", "P", "P", "P", "P", "B", "B", "B", "B", "B", "P", "P", "P", "P", "P", "B", "B", "B", "B", "B", "P", "P", "P", "P", "P", "B", "B", "B", "B", "B", "P", "P", "P", "P", "P", "B", "B", "B", "B", "B", "P", "P", "P", "P", "P", "B", "B", "B", "B", "B", "P", "P", "P", "P", "P", "B", "B", "B", "B", "B", "P", "P", "P", "P", "P", "B", "B", "B", "B", "B", "P", "P", "P", "P", "P", "B", "B", "B", "B", "B", "P", "P", "P", "P", "P", "B", "B", "B", "B", "B", "P", "P", "P", "P", "P", "B", "B", "B", "B", "Sc", "P", "P", "P", "P", "Sc", "Ni", "P", "Ni", "Ni", "Ni", "Sc", "Sc", "Ni", "Ni", "Ni", "Ni", "Sc", "Sc", "Ni", "Ni", "Ni", "Ni", "Sc", "Sc", "Ni", "Ni", "Ni", "Ni", "Sc", "Sc", "Ni", "Ni", "Ni", "Ni"], "cartesian_positions_angstrom": [[-1.085, 2.874, -14.389], [-2.404, 7.067, -14.25], [1.24, 4.562, -13.894], [-4.44, 5.21, -13.88], [0.34, 6.994, -13.725], [-3.68, 2.86, -13.711], [-0.037, 0.24, -12.827], [0.754, 2.947, -12.476], [-1.374, 7.998, -11.872], [-1.982, 1.792, -11.823], [-0.196, 5.336, -11.798], [-4.112, 7.613, -11.627], [-3.364, 4.621, -11.566], [1.687, 6.441, -10.388], [-1.583, 3.232, -10.25], [-1.694, 6.619, -10.218], [-4.843, 3.028, -10.221], [-4.775, 6.26, -10.078], [0.018, 6.405, -9.163], [-3.19, 3.226, -9.095], [3.192, 6.399, -9.083], [-0.012, 3.185, -9.069], [-3.191, 6.426, -8.976], [-3.179, 1.598, -7.981], [0.002, 4.816, -7.97], [0.001, 1.586, -7.94], [-3.191, 4.797, -7.909], [-3.235, 8.037, -7.902], [-1.591, 8.016, -6.823], [-1.597, 1.595, -6.808], [-1.584, 4.806, -6.804], [-4.808, 4.807, -6.8], [1.582, 4.818, -6.79], [-4.796, 3.203, -5.672], [1.595, 3.207, -5.668], [1.594, 6.413, -5.662], [-1.594, 3.201, -5.674], [-1.599, 6.414, -5.676], [-0.003, 6.412, -4.531], [-3.198, 3.206, -4.535], [-3.206, 6.412, -4.538], [0.003, -0.002, -4.536], [0.001, 3.202, -4.53], [-3.205, 1.602, -3.399], [-3.205, 4.807, -3.399], [-3.205, 8.012, -3.399], [0.0, 1.602, -3.399], [0.0, 4.807, -3.399], [1.602, 4.807, -2.266], [-1.602, 1.602, -2.266], [-1.602, 4.807, -2.266], [-1.602, 8.012, -2.266], [-4.807, 4.807, -2.266], [1.602, 6.409, -1.133], [-1.602, 3.205, -1.133], [-1.602, 6.409, -1.133], [-4.807, 3.205, -1.133], [1.602, 3.205, -1.133], [-3.205, 6.409, 0.0], [0.0, 0.0, 0.0], [0.0, 3.205, 0.0], [0.0, 6.409, 0.0], [-3.205, 3.205, 0.0], [-3.205, 8.012, 1.133], [0.0, 1.602, 1.133], [0.0, 4.807, 1.133], [-3.205, 1.602, 1.133], [-3.205, 4.807, 1.133], [-1.602, 4.807, 2.266], [-1.602, 8.012, 2.266], [-4.807, 4.807, 2.266], [1.602, 4.807, 2.266], [-1.602, 1.602, 2.266], [-1.602, 6.409, 3.399], [-4.807, 3.205, 3.399], [1.602, 3.205, 3.399], [1.602, 6.409, 3.399], [-1.602, 3.205, 3.399], [-0.002, 3.204, 4.536], [0.001, 6.407, 4.535], [-3.204, 3.202, 4.536], [-3.206, 6.41, 4.532], [0.001, 0.003, 4.537], [-0.003, 4.805, 5.67], [-3.201, 1.596, 5.674], [-3.204, 4.808, 5.664], [-3.208, 8.012, 5.669], [-0.002, 1.606, 5.679], [-1.607, 4.812, 6.8], [-1.603, 8.003, 6.801], [-4.8, 4.809, 6.801], [1.598, 4.807, 6.804], [-1.603, 1.599, 6.823], [-4.809, 3.2, 7.924], [-4.788, 6.416, 7.938], [-1.616, 3.223, 7.942], [-1.601, 6.403, 7.95], [1.592, 6.394, 7.964], [0.013, 3.22, 9.033], [-3.189, 9.586, 9.072], [-3.238, 3.239, 9.074], [-3.182, 6.397, 9.101], [-0.023, 6.404, 9.106], [-0.052, 1.61, 10.123], [-3.197, 1.658, 10.219], [0.007, 4.785, 10.233], [-3.258, 4.821, 10.252], [-3.125, 7.98, 10.27], [-1.591, 1.615, 11.225], [-4.934, 4.859, 11.269], [1.64, 4.811, 11.303], [-1.496, 8.084, 11.496], [-1.661, 4.013, 12.212], [1.632, 6.5, 12.347], [1.108, 3.217, 12.422], [-4.879, 3.405, 12.58], [-0.963, 6.523, 12.676], [-3.348, 7.624, 13.386], [-0.1, 0.554, 14.079], [-1.754, 2.308, 14.205], [-4.115, 4.777, 14.211], [0.632, 6.52, 14.241], [-1.74, 5.664, 14.45], [0.388, 3.596, 14.959], [-1.045, 8.5, 15.045], [-2.43, 3.882, 15.834], [2.291, 5.44, 15.886], [-3.392, 6.27, 15.958], [-1.572, 1.371, 16.134], [-5.334, 4.352, 16.736], [-0.445, 5.954, 16.786], [-0.882, 3.142, 17.602], [-2.495, 7.907, 17.505], [1.497, 3.928, 17.569], [-3.303, 2.325, 17.575], [-2.889, 5.072, 18.339], [1.954, 6.679, 18.49], [-0.054, 4.734, 19.204], [-4.953, 3.099, 19.18], [0.736, 2.354, 19.23], [-0.923, 7.144, 19.214], [-3.682, 7.468, 20.007], [-2.146, 2.7, 20.066], [0.711, 6.383, 20.824], [-4.073, 4.597, 20.785], [-0.054, 0.813, 20.857], [-1.704, 5.466, 20.761]]}, "structure_relaxed_in_r2scan": {"lattice_angstrom": [[3.205, 6.409, 0.0], [-6.409, 3.205, 0.0], [1.152, 0.952, 36.16]], "species": ["Sc", "Sc", "Ni", "Ni", "Ni", "Ni", "Sc", "P", "Ni", "Ni", "Sc", "Ni", "Sc", "P", "P", "P", "P", "P", "B", "B", "B", "B", "B", "P", "P", "P", "P", "P", "B", "B", "B", "B", "B", "P", "P", "P", "P", "P", "B", "B", "B", "B", "B", "P", "P", "P", "P", "P", "B", "B", "B", "B", "B", "P", "P", "P", "P", "P", "B", "B", "B", "B", "B", "P", "P", "P", "P", "P", "B", "B", "B", "B", "B", "P", "P", "P", "P", "P", "B", "B", "B", "B", "B", "P", "P", "P", "P", "P", "B", "B", "B", "B", "B", "P", "P", "P", "P", "P", "B", "B", "B", "B", "B", "P", "P", "P", "P", "P", "B", "B", "B", "B", "Sc", "P", "P", "P", "P", "Sc", "Ni", "P", "Ni", "Ni", "Ni", "Sc", "Sc", "Ni", "Ni", "Ni", "Ni", "Sc", "Sc", "Ni", "Ni", "Ni", "Ni", "Sc", "Sc", "Ni", "Ni", "Ni", "Ni", "Sc", "Sc", "Ni", "Ni", "Ni", "Ni"], "cartesian_positions_angstrom": [[-1.056, 2.892, -14.427], [-2.38, 7.103, -14.261], [1.282, 4.577, -13.94], [-4.414, 5.267, -13.848], [0.353, 7.033, -13.738], [-3.662, 2.894, -13.681], [-0.029, 0.258, -12.844], [0.707, 2.976, -12.493], [-1.337, 8.032, -11.819], [-1.969, 1.743, -11.784], [-0.201, 5.382, -11.896], [-4.198, 7.609, -11.64], [-3.37, 4.621, -11.567], [1.692, 6.41, -10.378], [-1.578, 3.233, -10.248], [-1.696, 6.579, -10.225], [-4.853, 3.086, -10.201], [-4.786, 6.239, -10.065], [0.015, 6.388, -9.181], [-3.19, 3.236, -9.093], [3.182, 6.396, -9.082], [-0.021, 3.183, -9.062], [-3.194, 6.414, -8.981], [-3.179, 1.592, -7.999], [-0.0, 4.811, -7.965], [-0.011, 1.581, -7.929], [-3.191, 4.796, -7.894], [-3.228, 8.029, -7.903], [-1.586, 8.013, -6.828], [-1.607, 1.59, -6.808], [-1.586, 4.8, -6.794], [-4.81, 4.804, -6.794], [1.583, 4.812, -6.793], [-4.798, 3.199, -5.671], [1.593, 3.205, -5.665], [1.592, 6.408, -5.662], [-1.595, 3.198, -5.667], [-1.598, 6.412, -5.675], [-0.004, 6.411, -4.531], [-3.2, 3.204, -4.535], [-3.205, 6.411, -4.539], [0.0, -0.003, -4.538], [0.0, 3.2, -4.529], [-3.205, 1.602, -3.399], [-3.205, 4.807, -3.399], [-3.205, 8.012, -3.399], [0.0, 1.602, -3.399], [0.0, 4.807, -3.399], [1.602, 4.807, -2.266], [-1.602, 1.602, -2.266], [-1.602, 4.807, -2.266], [-1.602, 8.012, -2.266], [-4.807, 4.807, -2.266], [1.602, 6.409, -1.133], [-1.602, 3.205, -1.133], [-1.602, 6.409, -1.133], [-4.807, 3.205, -1.133], [1.602, 3.205, -1.133], [-3.205, 6.409, 0.0], [0.0, 0.0, 0.0], [0.0, 3.205, 0.0], [0.0, 6.409, 0.0], [-3.205, 3.205, 0.0], [-3.205, 8.012, 1.133], [0.0, 1.602, 1.133], [0.0, 4.807, 1.133], [-3.205, 1.602, 1.133], [-3.205, 4.807, 1.133], [-1.602, 4.807, 2.266], [-1.602, 8.012, 2.266], [-4.807, 4.807, 2.266], [1.602, 4.807, 2.266], [-1.602, 1.602, 2.266], [-1.602, 6.409, 3.399], [-4.807, 3.205, 3.399], [1.602, 3.205, 3.399], [1.602, 6.409, 3.399], [-1.602, 3.205, 3.399], [-0.002, 3.205, 4.534], [0.001, 6.408, 4.534], [-3.203, 3.201, 4.534], [-3.207, 6.408, 4.532], [0.0, 0.002, 4.537], [-0.004, 4.806, 5.668], [-3.201, 1.597, 5.673], [-3.206, 4.806, 5.664], [-3.206, 8.011, 5.668], [-0.002, 1.607, 5.676], [-1.609, 4.809, 6.799], [-1.603, 8.002, 6.799], [-4.802, 4.807, 6.801], [1.597, 4.804, 6.801], [-1.602, 1.602, 6.822], [-4.81, 3.195, 7.921], [-4.795, 6.415, 7.939], [-1.614, 3.223, 7.942], [-1.604, 6.403, 7.946], [1.59, 6.394, 7.955], [0.008, 3.219, 9.037], [-3.194, 9.583, 9.064], [-3.238, 3.234, 9.071], [-3.185, 6.396, 9.094], [-0.023, 6.409, 9.097], [-0.052, 1.602, 10.118], [-3.208, 1.652, 10.216], [0.014, 4.799, 10.226], [-3.25, 4.818, 10.245], [-3.131, 7.982, 10.255], [-1.597, 1.579, 11.223], [-4.929, 4.85, 11.26], [1.644, 4.807, 11.306], [-1.512, 8.078, 11.486], [-1.642, 4.005, 12.18], [1.626, 6.479, 12.34], [1.104, 3.205, 12.41], [-4.854, 3.406, 12.559], [-1.018, 6.513, 12.677], [-3.353, 7.638, 13.35], [-0.101, 0.564, 14.027], [-1.726, 2.303, 14.197], [-4.126, 4.778, 14.236], [0.61, 6.513, 14.234], [-1.748, 5.714, 14.492], [0.4, 3.609, 14.963], [-1.0, 8.561, 15.008], [-2.402, 3.902, 15.838], [2.299, 5.454, 15.876], [-3.414, 6.26, 15.99], [-1.58, 1.364, 16.116], [-5.349, 4.364, 16.737], [-0.445, 5.989, 16.778], [-0.867, 3.125, 17.599], [-2.486, 7.928, 17.488], [1.514, 3.961, 17.569], [-3.283, 2.328, 17.577], [-2.866, 5.052, 18.315], [1.978, 6.676, 18.489], [-0.068, 4.725, 19.185], [-4.933, 3.099, 19.185], [0.745, 2.37, 19.224], [-0.928, 7.149, 19.195], [-3.653, 7.43, 19.979], [-2.156, 2.69, 20.045], [0.715, 6.391, 20.8], [-4.043, 4.613, 20.776], [-0.021, 0.832, 20.85], [-1.684, 5.478, 20.785]]}}], "notes_on_the_results": {"notes": ["in cells 1 and 2 the two interfaces together are rich in the semiconductor's anions, as the search could choose among a face's endings and add atoms; a real contact with fewer to draw on could have another barrier", "in all of its cells the two crystals have mixed, so the interface isn't abrupt: the barrier there is that of the mixed layer found, and not of the contact's own crystal and face, and the interface energy includes the heat of that reaction, as far as this thin cell and short search let it go", "the search could add or remove atoms at the chemical potentials given, as if from a reservoir, and the interface energy includes what that gained; had the two crystals been their only source, with pure elements left over, the same cells would give 1.08 J/m², or less if those elements reacted in turn"]}, "run_times": ["structure search with the learned potential PET-MAD, 3 runs (123 to 182 atoms): 1,006 to 1,442 s each on 16 vCPUs (AMD EPYC).", "r²SCAN relaxation in our DFT code, 2 runs (147 to 182 atoms): 66 to 485 s each on 16 vCPUs (AMD EPYC, Intel Xeon).", "r²SCAN single point in our DFT code (182 atoms): 1,588 s on 16 vCPUs (AMD EPYC).", "r²SCAN single point in our DFT code (147 atoms): 92 s on 16 vCPUs (AMD EPYC)."]}